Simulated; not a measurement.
{"formula": "RbPaTe2Cl", "space_group": "P2_1/m", "property": "Bader charges", "method": {"name": "r²SCAN+rVV10, with Bader's analysis of the density", "program": "our DFT code", "known_error": "In our tests on over 100 crystals, our DFT code's and VASP's mean charges of an element differed by 0.01 e in the median, and by about 0.3 e at most, in perchlorates, where our DFT code's match a calculation with all the electrons."}, "notes": ["Sites are numbered by element in the order of the structure's list, and are given only where an element's atoms differ by 0.05 e or more.", "A Bader charge is not an oxidation state: in a salt it's usually smaller, and in an alloy it also counts how the atoms share the space.", "Our own script averages the atoms' charges, and gives any maximum of the density on a bond between two like atoms of a non-metal or metalloid to those atoms.", "The values leave out spin–orbit coupling.", "The remaining notes are on the crystal's structure and ground state.", "Few compounds of Pa have been made, so a missing competing phase is likelier than usual.", "A partly filled 5f shell has several states in r²SCAN, and a calculation can end in one that is up to 0.1 eV per atom above the lowest, with another gap and another ranking of the magnetic orders.", "r²SCAN puts the filled 5f levels of protactinium too high and the empty ones too low, so the real gap may be much wider than r²SCAN's.", "With spin–orbit coupling a gap in r²SCAN+rVV10 is usually too narrow, so it needn't be nearer the real one than the gap without.", "r²SCAN+rVV10 can choose the wrong magnetic order, or give one to a crystal that really has none."], "caution": "The crystal's structure or ground state is in some doubt; see the notes after the results.", "structure": {"cell": {"a": 9.254, "b": 4.501, "c": 9.688, "beta": 106.24}, "sites": [["Rb", "2e", 0.2087, 0.25, 0.304], ["Pa", "2e", 0.3371, 0.25, 0.8132], ["Te", "2e", 0.6248, 0.25, 0.3832], ["Te", "2e", 0.6876, 0.25, 0.9672], ["Cl", "2e", 0.0431, 0.25, 0.7052]], "relaxed_in": "r²SCAN+rVV10", "starting_structure": "a calculated one from the Alexandria database"}, "values": {"mean_charges_e": {"Rb": 0.83, "Pa": 2.03, "Te": -1.07, "Cl": -0.72}, "charges_of_unlike_sites_e": {"Te1": -1.04, "Te2": -1.09}, "mean_basin_volumes_Å3": {"Rb": 29.3, "Pa": 22.9, "Te": 49.8, "Cl": 37.0}}, "ground_state": {"method": "r²SCAN+rVV10", "program": "our DFT code", "energy_above_hull_meV_per_atom": 23, "magnetic_order": "antiferromagnetic"}, "notes_on_the_results": {"notes": ["The basins leave out 3% of the cell, where the density is under 0.001 electrons per bohr³.", "The remaining notes are on the crystal's structure and ground state.", "The crystal's relaxation moved far from the starting structure.", "The ground state's moments on protactinium are the spins alone, without the orbital moments that spin–orbit coupling brings. The real moments on protactinium, and their order, may be quite different, or they may vanish."]}, "run_times": {"this_property": ["Our DFT code, r²SCAN+rVV10 single point with Bader charges (20 atoms, 48 k-points, spin-polarised): 7.0 min on 16 vCPUs (Intel Xeon)."]}}